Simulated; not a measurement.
{"formula": "YScW4", "space_group": "F-43m", "property": "Bader charges", "method": {"name": "r²SCAN, with Bader's analysis of the density", "program": "our DFT code", "known_error": "In our tests on over 100 crystals, our DFT code's and VASP's mean charges of an element differed by 0.01 e in the median, and by about 0.3 e at most, in perchlorates, where our DFT code's match a calculation with all the electrons."}, "notes": ["A Bader charge is not an oxidation state: in a salt it's usually smaller, and in an alloy it also counts how the atoms share the space.", "Our own script averages the atoms' charges, and gives any maximum of the density on a bond between two like atoms of a non-metal or metalloid to those atoms.", "Electrons between the atoms, as in an electride, count as an atom's unless the density has a maximum there.", "The values leave out spin–orbit coupling."], "structure": {"cell": {"a": 7.719}, "sites": [["Y", "4a", 0, 0, 0], ["Sc", "4c", 0.25, 0.25, 0.25], ["W", "16e", 0.6251, 0.6251, 0.6251]], "relaxed_in": "r²SCAN", "starting_structure": "a calculated one from the Alexandria database"}, "values": {"mean_charges_e": {"Y": 1.54, "Sc": 1.55, "W": -0.77}, "mean_basin_volumes_Å3": {"Y": 14.6, "Sc": 11.4, "W": 22.3}}, "ground_state": {"method": "r²SCAN", "program": "our DFT code", "energy_above_hull_meV_per_atom": 161, "magnetic_order": "none"}, "run_times": {"this_property": ["Our DFT code, r²SCAN single point with Bader charges (6 atoms, 9×9×9 k-mesh): 17 s on 4 vCPUs (Intel Xeon)."]}}